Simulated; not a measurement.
{"formula": "Sc5Ge2", "space_group": "C2/c", "property": "relaxed structure and formation energy", "method": {"name": "r²SCAN", "program": "dft", "known_error": "On alloys and other crystals with few anions or none in our tests, it missed measured formation enthalpies by 0.05 eV per atom and volumes by 1.5% on average. Its competing phases and elements may have used one too. Put on one zero, their energies agreed within 0.13 meV per atom in nine of ten, but about one magnetic run in fifty ended in another state."}, "notes": ["A learned potential took the relaxation's first steps, and DFT finished it. No distortion of lower symmetry was looked for, except any that an order of spins or orbitals brings, so the crystal may be unstable against one.", "The hull is built from a list of measured and predicted phases of these elements, in the same method. Most of those were relaxed by a learned potential and then loosely by DFT, which in a few left the potential's cell as it was.", "In our tests the cohesive energies of 22 transition metals missed by 0.4 eV per atom on average, and a compound carries its elements' errors in proportion.", "The states at the Fermi level are averaged over about 0.1 eV.", "A label such as Sc1 counts that element's sites, in the structure's order.", "The formation energy is relative to hcp Sc (ferromagnetic in r²SCAN, unlike the real metal; the moments lower it by about 40 meV per atom) and diamond Ge.", "Our list of phases has no other structure of this formula, so none was compared."], "caution": "Some of these results are doubtful; see the notes after them.", "structure": {"cell": {"a": 14.504, "b": 5.775, "c": 7.338, "beta": 97.35}, "sites": [["Sc", "4e", 0, 0.1289, 0.25], ["Sc", "8f", 0.0932, 0.3725, 0.9226], ["Sc", "8f", 0.2238, 0.0782, 0.3211], ["Ge", "8f", 0.1041, 0.1845, 0.582]], "relaxed_in": "r²SCAN", "before_relaxation": {"source": "a calculated one from the Alexandria database", "space_group": "C2/c", "cell": {"a": 14.482, "b": 5.727, "c": 7.413, "beta": 97.25}, "sites": [["Sc", "4e", 0, 0.1353, 0.25], ["Sc", "8f", 0.0932, 0.3673, 0.9237], ["Sc", "8f", 0.2247, 0.0737, 0.3238], ["Ge", "8f", 0.1036, 0.1835, 0.5815]]}}, "values": {"formation_energy_eV_per_atom": -0.642, "energy_above_hull_meV_per_atom": 59, "cohesive_energy_eV_per_atom": 4.63, "band_gap_eV": 0.0, "states_at_fermi_level_per_eV_per_atom": 0.58, "unenhanced_sommerfeld_coefficient_mJ_per_K2_per_mol_of_atoms": 1.38, "density_g_per_cm3": 4.03, "volume_Å3_per_atom": 21.77, "magnetic_order": "antiferromagnetic", "kind_of_order_is_decided_in_this_method": false, "net_moment_μB_per_formula_unit": 0.0, "dimensions_of_bonding": 3, "is_polar": false, "nearest_neighbours_Å": {"Sc–Ge": 2.72}, "neighbours": {"Sc1": "4 Ge (2 at 2.72 and 2 at 2.75 Å) and 8 Sc (4 at 3.23, 2 at 3.36 and 2 at 3.37 Å)", "Sc2": "4 Ge at 2.75 to 3.42 Å and 9 Sc at 3.23 to 3.69 Å", "Sc3": "3 Ge (1 at 2.76, 1 at 2.81 and 1 at 2.86 Å) and 11 Sc at 3.20 to 3.82 Å", "Ge": "9 Sc at 2.72 to 3.42 Å"}, "shortest_distances_of_other_pairs_Å": {"Ge–Ge": 3.77}, "lowest_mixture_of_other_formulas": [{"formula": "Sc5Ge3", "space_group": "P6_3/mcm", "share_of_atoms": 0.762, "formation_energy_eV_per_atom": -0.919, "structure_is_from": "the Materials Project"}, {"formula": "Sc", "share_of_atoms": 0.238}], "energy_above_that_mixture_meV_per_atom": 59}, "notes_on_the_results": {"notes": ["The magnetic order is undecided, since the lowest states are too close to rank with confidence. DFT often gives a metal weak moments that the real one lacks, so this one's may not be real.", "In its magnetic order, a distortion strains the crystal by up to 0.6% and shifts atoms by up to 0.05 Å, which is averaged out in the structure that is given."]}, "run_times": {"relaxation_and_ground_state": ["The learned potential PET-MAD, first guess at the structure, which DFT may not use (14 atoms): 27 s on 4 vCPUs (Intel Xeon).", "r²SCAN single point (14 atoms, 36 k-points, spin-polarised): 16 s on 4 vCPUs (Intel Xeon 6975P-C).", "r²SCAN single point, 18 runs: from 13 s (14 atoms, 162 k-points, light settings) to 3.8 min (28 atoms, 81 k-points, spin-polarised, light settings) on 16 vCPUs (AMD EPYC), summing to 25 min.", "r²SCAN relaxation (14 atoms, 162 k-points, spin-polarised, 6 steps): 5 s on one H100 GPU.", "r²SCAN relaxation (28 atoms, 192 k-points, spin-polarised, 5 steps): 4.6 min on 16 vCPUs (AMD EPYC).", "r²SCAN single point with band energies (28 atoms, 192 k-points, bands at 214 k-points, spin-polarised): 10 s on one H100 GPU.", "Together these used 7.9 vCPU-hours and 15 s of an H100."]}}